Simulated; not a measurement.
{"formula": "GdCrF6", "space_group": "R-3", "property": "relaxed structure and formation energy", "method": {"name": "r²SCAN+U (U = 1 eV on Cr)", "program": "dft", "known_error": "On oxides and halides with a U in our tests, it missed measured formation enthalpies by 0.03 eV per atom and volumes by 1% on average. Its competing phases and elements may have used any of our builds. Put on one zero, their energies agreed within 0.13 meV per atom in nine of ten, but about one magnetic run in fifty ended in another state."}, "notes": ["A learned potential took the relaxation's first steps, and DFT finished it. No distortion of lower symmetry was looked for, except any that an order of spins or orbitals brings, so the crystal may be unstable against one.", "The hull is built from a list of measured and predicted phases of these elements, in the same method. Most of those were relaxed by a learned potential and then loosely by DFT, which in a few left the potential's cell as it was.", "The energies of the metals with a U, and of O₂, F₂ and Cl₂, each have a shift that is fitted to measured formation enthalpies.", "In our tests on fluorides of Cr and Co, the method favoured the metal's higher valence by about 0.2 eV per metal atom, which bears on the energy above the hull.", "The formation energy is relative to ferromagnetic hcp Gd, Cr's fitted energy and F₂'s fitted energy.", "Our list of phases has no other structure of this formula, so none was compared.", "In our tests on five chlorides and bromides, the gap in r²SCAN with a U was up to 1.5 eV too narrow. We have tested no fluoride, whose gap may be several eV too narrow.", "r²SCAN+U can choose the wrong magnetic order, or give one to a crystal that really has none."], "caution": "Some of these results are doubtful; see the notes after them.", "values": {"formation_energy_eV_per_atom": -3.676, "energy_above_hull_meV_per_atom": 60, "band_gap_eV": 4.1, "gap_is_direct": true, "least_direct_gap_eV": 4.1, "density_g_per_cm3": 4.41, "volume_Å3_per_atom": 15.21, "magnetic_order": "ferrimagnetic", "kind_of_order_is_decided_in_this_method": true, "net_moment_μB_per_formula_unit": 4.0, "dimensions_of_bonding": 3, "is_polar": false, "nearest_neighbours_Å": {"Cr–F": 1.91, "Gd–F": 2.23}, "neighbours": {"Gd": "6 F at 2.23 Å [GdF₆ octahedron]", "Cr": "6 F at 1.91 Å [CrF₆ octahedron]", "F": "1 Cr at 1.91 Å and 1 Gd at 2.23 Å"}, "shortest_distances_of_other_pairs_Å": {"Gd–Cr": 3.94}, "lowest_mixture_of_other_formulas": [{"formula": "CrF3", "space_group": "R-3c", "share_of_atoms": 0.5, "formation_energy_eV_per_atom": -3.044, "structure_is_from": "the Materials Project"}, {"formula": "GdF3", "space_group": "Pnma", "share_of_atoms": 0.5, "formation_energy_eV_per_atom": -4.427, "structure_is_by_analogy": true}], "energy_above_that_mixture_meV_per_atom": 60}, "structure": {"cell": {"a": 5.403, "c": 14.439}, "sites": [["Gd", "3a", 0, 0, 0], ["Cr", "3b", 0, 0, 0.5], ["F", "18f", 0.0298, 0.3988, 0.2437]], "relaxed_in": "r²SCAN+U (U = 1 eV on Cr)", "before_relaxation": {"source": "a calculated one, made by putting other elements into a structure from the Materials Project or the Crystallography Open Database and relaxing it with the learned potential PET-OMat", "space_group": "R-3", "cell": {"a": 5.854, "c": 14.494}, "sites": [["Gd", "3a", 0, 0, 0], ["Cr", "3b", 0, 0, 0.5], ["F", "18f", 0.0227, 0.479, 0.2444]]}}, "notes_on_the_results": {"notes": ["The crystal's relaxation moved far from the starting structure.", "Through its 6 F, Gd shares corners with 6 Cr. Through its 6 F, Cr shares corners with 6 Gd.", "Occupations of the d shells' natural orbitals, out of 1 for each spin, with U = 1 eV on Cr: Cr, majority 0.97 × 3, 0.24 × 2 and minority 0.19 × 2, 0.08 × 3.", "The band gap is direct, at the zone-boundary point k = (0, 0.5, 1). Both edges of the gap belong to the minority spin. Here k is in the reciprocal axes of the conventional cell."]}, "run_times": {"relaxation_and_ground_state": ["r²SCAN+U single point, 18 runs (spin-polarised): from 5 s (8 atoms, 4×4×4 k-mesh, light settings) to 51 s (16 atoms, 64 k-points, light settings) on 4 vCPUs, summing to 5.3 min.", "r²SCAN+U single point (16 atoms, 200 k-points, spin-polarised): 4 s on one H100 GPU.", "r²SCAN+U relaxation, 4 runs (8 atoms, spin-polarised): from 16 s (98 k-points, 2 steps) to 21 s (4×4×4 k-mesh, 10 steps) on 4 vCPUs, summing to 71 s.", "r²SCAN+U single point with band energies, 2 runs (8 atoms, 400 k-points, spin-polarised): 14 s (bands at 9 k-points) and 22 s (bands at 88 k-points) on 4 vCPUs.", "Together these used 28 vCPU-minutes and 4 s of an H100."]}}